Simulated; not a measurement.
{"material": "amorphous SiO₂/largely crystalline HfO₂ with an oxide layer of 75% Ti and 25% C", "family": "dipole layers between amorphous silica and largely crystalline hafnia", "design": {"dopant": "Ti", "codopant": "C", "share": 25}, "added_cations_1e14_per_cm2": {"C": 1.81, "Ti": 5.44}, "method": "Learned potentials made this structure. NEP89 quenched the two films, and PET-MAD relaxed them, and then, with every mass set to 25 u, melted the middle of the stack at 5000 K, held it at 3200 K for 4.5 ps, cooled it to 1400 K in 9 ps and then to 100 K, and relaxed it. r²SCAN at 500 eV (PAW, Γ point, dipole correction) then relaxed it for up to 12 steps, towards 0.12 eV/Å. Atoms tagged 0 stayed where the potentials put them, and those tagged 2 moved as one body. The undoped stacks' and crystalline oxides' values were calculated beforehand in the DFT code, with the same PAW files. A threshold shift is the vacuum step of a blank, which is the same stack with a layer of HfO₂, less this stack's. In trials with C alone, no chain of bonds joined the silica to the hafnia in 12 of 16 cells. The shift of such a cell is that of two separate faces with the oxide between them, and not of a bonded gate stack. About half of the carbon was free CO₂.", "check_against_measurements": "This method missed its check: for six elements, differences between mean shifts were 0.32 V off, where 0.25 was allowed and predicting no change gives 0.44. That supports a large change's direction, and not its size. The other quantities are unchecked. No measured shift was compared for C. Measured with Ti alone, in other stacks: about +0.25 V for 1 nm of its oxide (Maeng et al., Applied Physics Letters 96, 082905, 2010).", "limits": "There is no silicon channel, gate metal or fixed charge, and the layer was put at the interface by hand. The potentials have no explicit long-range electrostatics. PET-MAD's energies favour large dipoles more than r²SCAN's do, so it probably exaggerates differences between layers. The slab's free faces can set its gap. The melt's height is fixed by an assumed volume for each oxide, which the added thickness mostly repeats.", "note": "This is one small glass. Its step scatters from glass to glass by 0.6 to 1.2 V, depending on the layer, so only the mean of many is a prediction. A state's shares are as the DFT code divides it among the atoms, and another division would give other shares.", "zero_of_the_shifts": "The blank only adds HfO₂ to HfO₂, which should shift nothing, yet its vacuum step lies 0.26 ± 0.05 V from that of the stack with no layer, for an unknown cause. So the zero of these shifts is unsure by about that much, and those from the blank were mostly more negative than the measured ones. This layer's mean shift is negative from the blank and positive from the stack with no layer, so the calculation doesn't show which way it moves a threshold.", "threshold_shift_of_all_cells_V": {"mean": -0.143, "standard_error": 0.059, "cells": 124, "mean_from_the_stack_with_no_layer": 0.131}, "r2SCAN": {"vacuum_step_hafnia_less_silica_eV": -1.398, "slab_gap_eV": 3.23, "highest_filled_state_shares": {"O": 0.91, "Si": 0.0, "Hf": 0.04, "C": 0.0, "Ti": 0.04}, "lowest_empty_state_shares": {"O": 0.21, "Si": 0.0, "Hf": 0.03, "C": 0.0, "Ti": 0.75}, "threshold_shift_V": -0.304, "largest_force_left_eV_per_angstrom": 0.099, "dopants": {"C": {"effective_coordination_number": 1.99, "oxygen_bond_angstrom": 1.161, "share_of_its_oxygens_on_Si": 0.0, "share_of_its_oxygens_on_Hf": 0.25}, "Ti": {"effective_coordination_number": 4.57, "oxygen_bond_angstrom": 1.879, "share_of_its_oxygens_on_Si": 0.39, "share_of_its_oxygens_on_Hf": 0.52}}, "Si_O_Si_bridges": 43, "oxygens_on_one_Si": 10, "O_O_bonds": 0}, "structure_from_the_learned_potentials": {"cell_angstrom": [10.5, 10.5, 29.0], "elements": "O O O O O Si Si Si Si O Si Si O O O O O O O O Si Si O O Si Si O O O O Si O O Si Si O O Si O O Si Si Si Si O Si O O O O O O Si Si O O O Si O O O O O Si O O O O O Si O O Hf O Hf Hf Hf Hf O O O O O O O O O O O Hf O O O O O O O O O O O O O O Hf Hf Hf O O O O O Hf Hf Hf O O O O O Hf Hf Hf Hf Hf Hf O Hf O Hf Hf O O O O O Hf Hf O O Hf O O O O O O C O Ti O O O Ti Ti Ti O C O Ti O O O O O O O Ti", "tags": "011010011110010011100101011000111100001111111011100001110000000000111001221111211121211221222121121212211212212121211212122122221122111121222112111111111111111111111111", "positions_angstrom": [[1.5, 6.109, 8.546], [4.786, 8.774, 18.3], [10.069, 10.364, 12.286], [9.453, 1.032, 5.219], [9.165, 9.314, 14.796], [4.208, 8.184, 6.224], [9.647, 2.476, 6.014], [9.464, 6.751, 11.788], [10.224, 9.3, 13.532], [3.506, 9.387, 10.322], [7.462, 4.458, 9.512], [3.072, 6.487, 8.412], [7.533, 4.379, 7.915], [9.796, 5.192, 12.186], [8.498, 3.562, 5.6], [2.8, 2.696, 7.538], [2.267, 1.518, 9.848], [9.418, 2.383, 11.797], [6.147, 4.844, 12.279], [9.347, 2.106, 7.577], [7.524, 4.675, 6.329], [9.947, 3.84, 11.268], [7.769, 8.031, 7.657], [4.037, 3.372, 11.344], [6.704, 9.218, 7.687], [0.336, 7.18, 8.932], [7.882, 6.979, 12.084], [3.265, 4.152, 5.453], [8.193, 6.123, 5.944], [9.105, 8.671, 5.417], [2.125, 0.579, 14.219], [6.124, 2.35, 12.615], [9.299, 0.608, 9.741], [6.249, 0.786, 12.283], [9.963, 10.041, 5.73], [0.976, 9.902, 5.211], [5.645, 8.907, 6.502], [2.952, 1.328, 8.402], [5.242, 0.469, 11.091], [1.509, 1.683, 15.22], [6.498, 6.286, 11.596], [2.653, 8.055, 10.554], [9.163, 0.83, 11.359], [5.648, 3.481, 11.57], [9.796, 6.879, 10.169], [2.338, 2.895, 5.981], [7.686, 0.372, 11.755], [3.514, 6.804, 9.921], [5.261, 7.183, 12.121], [3.351, 7.867, 7.577], [0.69, 3.065, 5.849], [9.98, 10.101, 7.352], [4.397, 5.188, 6.092], [4.81, 10.149, 9.788], [5.913, 9.17, 9.125], [6.827, 5.885, 10.026], [5.934, 4.643, 5.889], [2.359, 10.478, 5.826], [3.961, 5.355, 7.66], [3.424, 9.337, 5.404], [2.252, 0.192, 7.458], [2.692, 1.472, 5.231], [4.458, 0.77, 8.666], [8.807, 7.499, 6.55], [10.143, 7.243, 7.414], [4.354, 6.725, 5.477], [1.276, 8.317, 9.68], [8.997, 4.163, 9.984], [6.461, 3.331, 10.15], [9.003, 0.622, 8.134], [7.481, 0.161, 7.704], [1.215, 9.727, 14.106], [4.018, 5.055, 23.361], [5.168, 3.304, 23.785], [8.315, 8.442, 19.585], [5.801, 3.324, 18.366], [0.58, 6.932, 18.426], [0.412, 10.272, 18.554], [10.418, 3.314, 23.789], [1.645, 10.375, 20.173], [1.815, 8.71, 18.226], [1.669, 3.355, 19.982], [2.726, 3.311, 23.736], [6.299, 10.127, 16.51], [5.489, 5.055, 21.971], [6.907, 3.298, 20.162], [9.455, 3.287, 19.838], [5.488, 8.557, 21.969], [10.415, 10.312, 23.784], [3.052, 2.056, 16.486], [7.973, 10.311, 23.735], [8.015, 8.561, 21.777], [5.489, 1.558, 21.966], [4.452, 1.395, 17.987], [2.723, 10.308, 23.732], [1.892, 1.346, 18.078], [6.938, 1.551, 18.237], [2.767, 1.563, 21.777], [1.659, 6.799, 20.152], [2.766, 8.562, 21.772], [10.199, 5.068, 18.114], [5.165, 10.307, 23.782], [5.163, 6.805, 23.784], [5.154, 6.726, 16.648], [3.188, 8.684, 19.698], [1.354, 10.313, 22.259], [3.75, 5.324, 16.461], [8.017, 5.059, 21.78], [10.414, 6.81, 23.785], [6.592, 8.27, 14.894], [7.972, 6.814, 23.735], [9.855, 1.512, 18.101], [6.607, 3.307, 22.26], [8.35, 1.571, 19.655], [1.357, 3.314, 22.261], [3.406, 5.783, 14.522], [9.499, 6.812, 19.806], [8.018, 1.563, 21.778], [6.853, 10.17, 19.952], [7.975, 3.311, 23.736], [3.231, 5.233, 19.711], [4.016, 8.556, 23.358], [9.266, 8.56, 23.363], [8.394, 5.017, 19.594], [6.603, 6.807, 22.26], [9.269, 5.06, 23.364], [2.722, 6.812, 23.728], [4.021, 1.557, 23.36], [2.014, 3.701, 16.965], [0.5, 3.222, 18.343], [6.604, 10.308, 22.259], [0.238, 8.562, 21.973], [4.598, 3.474, 16.449], [4.2, 3.283, 19.768], [9.402, 10.258, 19.915], [4.836, 5.184, 18.442], [9.27, 1.562, 23.364], [3.124, 1.584, 19.727], [0.239, 1.566, 21.973], [2.767, 5.057, 21.775], [1.352, 6.811, 22.256], [7.318, 4.63, 18.002], [3.974, 8.461, 14.382], [0.238, 5.061, 21.971], [2.431, 5.963, 17.938], [10.2, 7.807, 12.803], [0.36, 5.001, 14.694], [7.874, 5.606, 15.486], [0.742, 6.882, 15.986], [3.798, 7.098, 13.279], [9.808, 8.612, 18.002], [2.396, 1.281, 12.762], [4.259, 6.976, 19.939], [5.675, 10.474, 18.49], [7.721, 8.829, 16.011], [5.633, 7.049, 18.377], [6.927, 6.781, 20.004], [0.555, 5.935, 15.325], [3.578, 0.42, 15.105], [2.451, 2.463, 11.366], [2.47, 7.636, 12.107], [5.898, 0.002, 13.627], [7.344, 4.676, 15.077], [4.254, 10.435, 19.979], [8.457, 6.545, 15.873], [1.054, 3.62, 11.13], [7.269, 8.099, 17.84], [5.178, 9.674, 14.995]]}, "structure_after_r2SCAN": {"cell_angstrom": [10.5, 10.5, 29.0], "elements": "O O O O O Si Si Si Si O Si Si O O O O O O O O Si Si O O Si Si O O O O Si O O Si Si O O Si O O Si Si Si Si O Si O O O O O O Si Si O O O Si O O O O O Si O O O O O Si O O Hf O Hf Hf Hf Hf O O O O O O O O O O O Hf O O O O O O O O O O O O O O Hf Hf Hf O O O O O Hf Hf Hf O O O O O Hf Hf Hf Hf Hf Hf O Hf O Hf Hf O O O O O Hf Hf O O Hf O O O O O O C O Ti O O O Ti Ti Ti O C O Ti O O O O O O O Ti", "tags": "011010011110010011100101011000111100001111111011100001110000000000111001221111211121211221222121121212211212212121211212122122221122111121222112111111111111111111111111", "positions_angstrom": [[1.5, 6.109, 8.546], [5.178, 8.892, 17.861], [10.311, 10.441, 12.094], [9.453, 1.032, 5.219], [9.363, 9.51, 14.562], [4.208, 8.184, 6.224], [9.647, 2.476, 6.014], [9.53, 6.814, 11.74], [10.435, 9.39, 13.338], [3.587, 9.455, 10.399], [7.567, 4.486, 9.504], [3.072, 6.487, 8.412], [7.533, 4.379, 7.915], [9.868, 5.263, 12.15], [8.498, 3.562, 5.6], [2.8, 2.696, 7.538], [2.248, 1.548, 9.827], [9.529, 2.466, 11.74], [6.172, 4.924, 12.242], [9.347, 2.106, 7.577], [7.524, 4.675, 6.329], [10.053, 3.923, 11.225], [7.769, 8.031, 7.657], [4.137, 3.436, 11.227], [6.704, 9.218, 7.687], [0.369, 7.22, 8.902], [7.954, 7.018, 12.066], [3.265, 4.152, 5.453], [8.193, 6.123, 5.944], [9.105, 8.671, 5.417], [2.325, 0.625, 14.059], [6.129, 2.386, 12.631], [9.238, 0.637, 9.738], [6.345, 0.841, 12.226], [9.963, 10.041, 5.73], [0.976, 9.902, 5.211], [5.645, 8.907, 6.502], [2.952, 1.328, 8.402], [5.546, 0.581, 10.88], [1.778, 1.82, 14.985], [6.576, 6.345, 11.539], [2.692, 8.127, 10.511], [9.263, 0.91, 11.345], [5.731, 3.528, 11.558], [9.828, 6.953, 10.13], [2.338, 2.895, 5.981], [7.872, 0.469, 11.998], [3.529, 6.845, 9.906], [5.348, 7.299, 11.967], [3.351, 7.867, 7.577], [0.69, 3.065, 5.849], [9.98, 10.101, 7.352], [4.397, 5.188, 6.092], [4.877, 10.168, 9.767], [5.905, 9.12, 9.103], [6.926, 5.916, 9.99], [5.934, 4.643, 5.889], [2.359, 10.478, 5.826], [3.961, 5.355, 7.66], [3.424, 9.337, 5.404], [2.252, 0.192, 7.458], [2.692, 1.472, 5.231], [4.458, 0.77, 8.666], [8.807, 7.499, 6.55], [10.143, 7.243, 7.414], [4.354, 6.725, 5.477], [1.333, 8.372, 9.61], [9.124, 4.239, 9.921], [6.625, 3.348, 10.198], [9.003, 0.622, 8.134], [7.481, 0.161, 7.704], [1.409, 9.784, 13.958], [4.494, 5.195, 22.924], [5.644, 3.444, 23.349], [8.761, 8.573, 19.166], [6.24, 3.448, 17.931], [1.006, 7.07, 18.003], [0.838, 10.408, 18.129], [10.894, 3.454, 23.353], [2.101, 10.5, 19.734], [2.238, 8.845, 17.78], [2.121, 3.525, 19.548], [3.202, 3.452, 23.3], [6.597, 10.237, 16.139], [5.964, 5.195, 21.535], [7.379, 3.442, 19.714], [9.912, 3.416, 19.405], [5.963, 8.697, 21.532], [10.89, 10.453, 23.348], [3.477, 2.167, 16.109], [8.448, 10.451, 23.298], [8.49, 8.701, 21.341], [5.965, 1.698, 21.53], [4.863, 1.499, 17.577], [3.199, 10.448, 23.295], [2.304, 1.514, 17.694], [7.353, 1.662, 17.821], [3.243, 1.704, 21.34], [2.11, 6.958, 19.723], [3.241, 8.702, 21.336], [10.62, 5.198, 17.69], [5.641, 10.447, 23.345], [5.639, 6.945, 23.347], [5.515, 6.821, 16.261], [3.609, 8.793, 19.253], [1.829, 10.454, 21.822], [4.113, 5.379, 16.076], [8.492, 5.2, 21.343], [10.89, 6.95, 23.349], [6.792, 8.341, 14.55], [8.447, 6.954, 23.298], [10.268, 1.643, 17.667], [7.082, 3.448, 21.823], [8.794, 1.705, 19.215], [1.832, 3.454, 21.824], [3.611, 5.675, 14.158], [9.943, 6.944, 19.391], [8.494, 1.703, 21.342], [7.309, 10.291, 19.53], [8.451, 3.451, 23.3], [3.641, 5.324, 19.284], [4.492, 8.696, 22.921], [9.742, 8.7, 22.926], [8.837, 5.152, 19.154], [7.078, 6.947, 21.824], [9.745, 5.2, 22.927], [3.198, 6.952, 23.291], [4.497, 1.697, 22.924], [2.5, 3.854, 16.599], [0.921, 3.348, 17.918], [7.08, 10.449, 21.823], [0.713, 8.702, 21.536], [5.039, 3.566, 16.035], [4.66, 3.384, 19.358], [9.853, 10.401, 19.501], [5.24, 5.274, 18.038], [9.746, 1.703, 22.927], [3.572, 1.703, 19.31], [0.715, 1.706, 21.536], [3.243, 5.197, 21.338], [1.827, 6.951, 21.82], [7.73, 4.788, 17.57], [4.03, 8.34, 14.387], [0.713, 5.201, 21.534], [2.84, 6.111, 17.532], [10.31, 7.882, 12.69], [0.525, 4.857, 14.596], [8.162, 5.698, 15.059], [1.061, 6.905, 15.554], [3.886, 7.124, 13.101], [10.23, 8.745, 17.607], [2.632, 1.293, 12.598], [4.691, 7.088, 19.496], [6.081, 10.593, 18.107], [7.942, 8.952, 15.66], [6.022, 7.133, 17.98], [7.372, 6.904, 19.581], [0.794, 5.869, 15.068], [3.741, 0.389, 14.951], [2.544, 2.549, 11.29], [2.482, 7.706, 12.057], [5.738, -0.098, 13.353], [7.631, 4.752, 14.68], [4.71, 10.552, 19.57], [8.749, 6.656, 15.393], [1.163, 3.735, 11.112], [7.665, 8.217, 17.44], [5.309, 9.549, 14.817]]}, "run_times": ["melt and quench of 2 cells with the learned potential PET-MAD, 64 runs (168 atoms): 2,254 to 6,858 s each on 4 vCPUs (AMD EPYC, Intel Xeon).", "r²SCAN relaxation, 124 runs (168 atoms): 97 to 1,110 s each on 16 vCPUs (AMD EPYC, Intel Xeon).", "HSE06 single point, 4 runs (168 atoms): 434 to 783 s each on 16 vCPUs (AMD EPYC, Intel Xeon)."]}